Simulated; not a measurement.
{"formula": "Y3Mg2Ir3Zn", "space_group": "Amm2", "property": "orbital make-up of the electronic states", "method": {"name": "r²SCAN, with Löwdin's projections of the states", "program": "our DFT code", "known_error": "In our tests on 61 crystals, our DFT code and VASP agreed within 0.05 eV on a centre and 1 point on a share nine times in ten, but another choice of orbitals often changes a share by 10 to 60% of itself, and typically moves a centre by 0.1 eV, or by 0.3 for an early metal's d and 0.7 for a metal's p."}, "notes": ["Our DFT code projects the states on free atoms' orbitals, made orthogonal by Löwdin's method, and our own script averages over energy, so counts and shares are approximate.", "A shell's centre is the mean energy of the middle 80% of its filled states, over all its element's atoms, and its marks are the means around their 10% and 90% points. Its count includes its share of the bonds, so a formally empty shell has one too.", "In our tests against measurement (in arXiv:1505.05245 and arXiv:2007.11150), r²SCAN put the d states of Zn and Cd 1.6 to 3.2 eV too high.", "Energies are from the Fermi level, and states are counted down to −12 eV, or −17 for Y 4d and Zn 3d. A shell may have gaps between its marks, so its centre is a mean and needn't be a level. Weight in a distant band can pull a mark far out, and the centre too.", "Densities of states are of both spins, and are converged to about 5%, except beside narrow peaks and in dips. Those at the Fermi level are averaged over about 0.1 eV, so beside a steep edge they take in its tail.", "The rest of the states lies in shells that aren't named, such as most elements' outer s, or in no orbital, as between the atoms. Most metals' empty p shells aren't projected on, so their neighbours' counts and shares take in part of that weight.", "The d shell of Y is wide enough to take in part of the neighbours' states, so its weight in the filled states and at the Fermi level can be too high.", "These states are calculated without spin–orbit coupling, which would split Ir 5d."], "values": {"filled_shells": {"Y 4d": {"electrons_per_atom": 2.2, "centre_eV": -2.7, "lower_mark_eV": -4.5, "upper_mark_eV": -0.7}, "Ir 5d": {"electrons_per_atom": 8.4, "centre_eV": -2.44, "lower_mark_eV": -3.5, "upper_mark_eV": -1.5}, "Zn 3d": {"electrons_per_atom": 10.0, "centre_eV": -7.22, "lower_mark_eV": -7.3, "upper_mark_eV": -7.1}}, "states_at_the_fermi_level_per_eV_per_atom": 0.44, "mean_states_per_eV_per_atom_in_ranges_from_the_fermi_level": {"−1.5 to 0 eV": 0.41, "−0.3 to 0 eV": 0.33, "0 to 0.3 eV": 0.58, "0 to 1.5 eV": 0.68}, "shares_at_the_fermi_level_percent": {"Y 4d": 41, "Ir 5d": 21, "the rest": 37}, "states_at_the_fermi_level_per_eV_per_atom_of_its_element": {"Y 4d": 0.55, "Ir 5d": 0.28, "Zn 3d": 0.01}}, "structure": {"cell": {"a": 4.028, "b": 12.443, "c": 7.146}, "sites": [["Y", "2a", 0, 0, 0], ["Y", "4d", 0, 0.2012, 0.372], ["Mg", "4e", 0.5, 0.1207, 0.7007], ["Ir", "2a", 0, 0, 0.5702], ["Ir", "4e", 0.5, 0.1662, 0.0796], ["Zn", "2b", 0.5, 0, 0.335]], "relaxed_in": "r²SCAN", "starting_structure": "a calculated one from the Open Quantum Materials Database"}, "ground_state": {"method": "r²SCAN", "program": "our DFT code", "energy_above_hull_meV_per_atom": 10, "magnetic_order": "none"}, "notes_on_the_results": {"notes": ["Within 1.5 eV of the Fermi level the density of states, per eV and atom and averaged over about 0.1 eV, is highest (0.89) at +1.30 eV. Within 1.5 eV of the Fermi level it is lowest (0.26) at −0.30 eV."]}, "run_times": {"this_property": ["Our DFT code, r²SCAN single point with density of states (9 atoms, 324 k-points, 1,936-point k-mesh for the density of states): 45 s on 16 vCPUs (AMD EPYC)."]}}